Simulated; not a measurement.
{"fragment": "CH3", "formula": "CH3", "covered_by": "Al(CH3)*, 6 in the cell, or 6.6 a nm²", "face": "CoAl(110)", "about": "Part of a network of reactions for the thermal atomic layer deposition of CoAl on itself. The slab was cut from the crystal at rev-vdW-DF2's lattice (a = 2.839 Å), and is 6.2 Å thick, with its lowest 50% of atoms held and Al and Co outermost. It's the face that NiAl and RhAl have lowest in rev-vdW-DF2, and its surface energy is 5% above that of CoAl's own lowest, (210), at the middle of the film's range of chemical potentials. In rev-vdW-DF2's tests of this slab with Cl, CO and an adatom, a finer k-mesh than the energies' moved an energy of adsorption by up to 0.02 eV (0.8%), a wider cell (where the site was the same) by 0.006 eV (0.3%), and more held layers by 0.04 eV (1.9%), where the percentages are of those energies' mean size. The clean slab has no moment in rev-vdW-DF2, but r²SCAN+rVV10 has a magnetic state that is 41 meV an atom lower, which isn't used.", "method": "Plane-wave PAW DFT in our DFT code. rev-vdW-DF2 made the structures and vibrations, from starts that learned potentials proposed, and r²SCAN+rVV10, optB88-vdW and RPBE are single points on those structures. optB88-vdW is close kin to rev-vdW-DF2, so their agreement shows little. RPBE has no dispersion, so it binds large fragments too weakly, to the slab and to each other. A star marks what is adsorbed. Energies are electronic, with no zero-point energy unless they say so. PET-MAD ran with D3 dispersion. The slab is Al32Co32, with its lowest 32 atoms held, in a cell of 0.91 nm² by 22.5 Å, with a dipole correction. Its k-mesh is 2×2 shifted for structures and 3×3 shifted for energies, which are extrapolated from a Gaussian smearing of 0.2 eV. Each energy had a search for lower electronic states. rev-vdW-DF2's also tested for a magnet, and the other methods have spin only where it found one. In a bond or a structure the slab's atoms are marked (s) and the layer's (l), and z is from the slab's highest atom under the layer alone. Atoms count as bonded within 1.22 times the sum of their covalent radii plus 0.1 Å, and hollows of different stacking aren't told apart. Wavenumbers are with the slab held still, so by the reduced mass the stretch of a bond to one of its atoms is too low, by up to about half where that atom is much the lighter. The layer is held still too, so the stretch of a heavy atom's bond to one of its light atoms can be several times too low. The layer's copies are spectators, and whatever the equation names is added to them. Every structure has that same count, which stay whole on the slab but are arranged anew, and its energy is taken against the layer alone, as its own search arranged it, which needn't be the lowest way. What is added can squeeze the spectators into the rest of a small cell, which can cost more than on a wide face at this coverage. Only a metal atom that is added, bare or in a complex, may bond to spectators, and not if one of its ligands is their like. Any other bond to one counts as another species, and so as another step. Whether such a layer would form, or last at a process's temperature, isn't tested here.", "the_layer_alone_in_rev-vdW-DF2": {"copies_by_their_bonds": {"Al to 2 Al and 2 Co": 6}, "contacts_of_bonding_length_between_copies": {"Al–Al": 4}}, "known_errors": ["Against 9 binding energies of H, O and small molecules on Ru, Rh and Ir, derived from measurements, the mean absolute error was 0.33 eV (29% of the mean size) in rev-vdW-DF2, 0.49 (43%) in r²SCAN+rVV10, 0.33 (29%) in optB88-vdW and 0.29 (25%) in RPBE. In rev-vdW-DF2, all of them were too strong. RPBE's error is mostly that of NH₃ and two alkanes, which it binds too weakly or not at all. In rev-vdW-DF2, 7 differences between them of over 0.2 eV (0.61 on average) were 25% off, and 100% had the right sign. So rev-vdW-DF2 missed our pass mark (0.2 eV and 25%, with differences under 50% off and 85% right in sign). Trends between faces are barely tested. No measured case had a halogen, a precursor or a large ligand, or was on Mo or a compound.", "That check is of clean faces. Among spectators only two values were checked, water's binding among O on Ru and CO's barrier to burning among O on Rh (with 0.44 of a layer, against the measured 0.5), and the mean absolute error was 0.18 eV (20% of the mean size) in rev-vdW-DF2, 0.33 (37%) in r²SCAN+rVV10, 0.18 (21%) in optB88-vdW and 0.27 (30%) in RPBE. These are too few for a pass.", "A lower arrangement may exist. A fragment that is no step's reactant has seldom had such a start.", "Of 161 random states and tops on covered faces, a search twice as long from another seed found one lower by over 0.1 eV for 29 (18%), by 1.12 eV at most, and only a higher one for 25. It found one for 1 of the 2 that had none.", "In 14 random cases with no spin in the narrower cells, VASP's r²SCAN+rVV10 gave the saddles' heights over their two ends within 0.008 eV of this program's on average (1.0% of their mean size), and 0.04 eV at worst."], "search": "The learned potential PET-MAD relaxed 72 starts, and then 32 changes to the lowest. Some were set aside, as it bonded to a spectator (21 starts); a spectator broke up (17 starts). Another learned potential relaxed the lowest again. DFT relaxed 3 of the proposed structures.", "reaction": "CH3(g) → CH3*", "its_energy_eV": {"covered": {"rev-vdW-DF2": -1.33, "r²SCAN+rVV10": -1.36, "optB88-vdW": -1.27, "RPBE": -0.43, "range": "0.93 eV, 85% of their mean size (0.09 eV without RPBE)", "signs": "agree"}, "clean": {"rev-vdW-DF2": -2.3, "r²SCAN+rVV10": -2.32, "optB88-vdW": -2.18, "RPBE": -1.69}}, "rise_from_the_clean_face_eV": {"rev-vdW-DF2": 0.97, "r²SCAN+rVV10": 0.96, "optB88-vdW": 0.9, "RPBE": 1.27, "range": "0.37 eV, 36% of their mean size (0.07 eV without RPBE)", "signs": "agree"}, "in_rev-vdW-DF2": {"bonded": "C to 1 Co", "bonded_on_the_clean_face": "C to 1 Al and 2 Co", "bonds_to_the_slab_Å": {"C1–Co(s)": [2.05]}, "own_bonds_Å": {"C1–H2": 1.1, "C1–H3": 1.11, "C1–H4": 1.1}, "bader_charge_e": -0.37, "bader_charges_e": {"C1": -0.26, "H2": -0.03, "H3": -0.07, "H4": -0.01}, "work_function_eV": {"the_layer_alone": 4.23, "with_it": 4.2}, "wavenumbers_cm-1": "107 122 195 404 635 705 1164 1369 1398 2841 2947 2996", "to_the_nearest_spectators_Å": ["H3–Al(l) 3.09", "H2–Al(l) 3.38", "H4–Al(l) 3.43"], "structure_Å": "C1 0.00 0.00 1.95; H2 0.36 0.95 2.38; H3 -1.04 -0.14 2.31; H4 0.57 -0.82 2.42; Co(s) 0.42 -0.15 -0.05; Al(l) -3.81 1.15 1.83; Al(l) 2.77 3.24 1.78; Al(l) 2.69 -3.45 1.84"}, "run_times": ["a search for a fragment's layers with the learned potential PET-MAD (119 atoms): 3,109 s on 16 vCPUs (AMD EPYC).", "anneals by molecular dynamics, and relaxations with a learned potential, and not DFT (94 atoms): 116 s on one shared H100.", "relaxations with a learned potential, and not DFT, 2 runs (94 to 98 atoms): 1 s each on one shared H100.", "rev-vdW-DF2 relaxation of a slab in our DFT code, 8 runs (94 to 98 atoms): 37 to 166 s each on 16 vCPUs (AMD EPYC, Intel Xeon).", "rev-vdW-DF2 single point on a slab in our DFT code, with a search for lower electronic states, 4 runs (94 to 98 atoms): 30 to 2,098 s each on 16 vCPUs (AMD EPYC, Intel Xeon).", "a search for a fragment's poses with the learned potential PET-MAD (68 atoms): 111 s on 16 vCPUs (AMD EPYC).", "a search for a fragment's poses among spectators with the learned potential PET-MAD (98 atoms): 388 s on 16 vCPUs (AMD EPYC).", "r²SCAN+rVV10 single point on a slab in our DFT code, with a search for lower electronic states, 2 runs (94 to 98 atoms): 108 to 142 s each on 16 vCPUs (AMD EPYC, Intel Xeon).", "optB88-vdW single point on a slab in our DFT code, with a search for lower electronic states, 2 runs (94 to 98 atoms): 57 to 65 s each on 16 vCPUs (AMD EPYC, Intel Xeon).", "RPBE single point on a slab in our DFT code, with a search for lower electronic states, 2 runs (94 to 98 atoms): 19 to 90 s each on 16 vCPUs (AMD EPYC, Intel Xeon).", "rev-vdW-DF2 force constants of an adsorbate by finite differences in our DFT code (98 atoms): 348 s on 16 vCPUs (AMD EPYC)."]}